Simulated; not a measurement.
{"formula": "MgPd8Sn2", "space_group": "Immm", "property": "electric field gradients and quadrupole couplings", "method": {"name": "r²SCAN", "program": "our DFT code", "known_error": "In our tests on 74 crystals, 83 quadrupole couplings of various elements lay typically 10% from the measured ones, and within 25% four times in five, though small ones can be far off."}, "notes": ["The gradients are for atoms at rest. Vzz is the tensor's principal value of largest size. A coupling is the size of eQVzz/h, for the isotope's tabulated quadrupole moment Q (Stone, IAEA, INDC(NDS)-0833, 2021). A site's number counts its element's sites in the structure's order.", "Spin–orbit coupling is left out, which can move the gradients at and beside Sn. In our tests it moved some heavy elements' by next to nothing, and Bi's in Bi₂Se₃ by over half."], "caution": "Some of these results are doubtful; see the notes after them.", "values": {"sites": {"Mg": {"Vzz_1e21_V_per_m2": -0.15, "asymmetry": 0.32, "Vzz_axis": "along c", "isotope": "25Mg", "quadrupole_coupling_size_MHz": 0.722, "highest_NQR_line_MHz": 0.213}, "Pd1": {"Vzz_1e21_V_per_m2": 2.29, "asymmetry": 0.55, "isotope": "105Pd", "quadrupole_coupling_size_MHz": 36.5, "highest_NQR_line_MHz": 10.4}, "Pd2": {"Vzz_1e21_V_per_m2": -3.97, "asymmetry": 0.12, "isotope": "105Pd", "quadrupole_coupling_size_MHz": 63.3, "highest_NQR_line_MHz": 18.9}, "Pd3": {"Vzz_1e21_V_per_m2": 4.32, "asymmetry": 0.3, "isotope": "105Pd", "quadrupole_coupling_size_MHz": 68.9, "highest_NQR_line_MHz": 20.3}, "Sn": {"Vzz_1e21_V_per_m2": -2.93, "asymmetry": 0.79}}}, "structure": {"cell": {"a": 4.144, "b": 7.244, "c": 12.082}, "sites": [["Mg", "2a", 0, 0, 0], ["Pd", "4h", 0, 0.2122, 0.5], ["Pd", "4j", 0.5, 0, 0.1504], ["Pd", "8l", 0, 0.2667, 0.1609], ["Sn", "4i", 0, 0, 0.318]], "relaxed_in": "r²SCAN", "starting_structure": "a calculated one from the Alexandria database"}, "ground_state": {"method": "r²SCAN", "program": "our DFT code", "energy_above_hull_meV_per_atom": 38, "magnetic_order": "none"}, "notes_on_the_results": {"notes": ["At Mg, a coarser mesh of k-points changes the gradient by 6%.", "The gradient at Pd1, Pd2 and Pd3 is what is left of large parts that cancel. In our repeats of gradients over 0.3 × 10²¹ V/m² that passed our other checks, our DFT code's and VASP's sizes differed by over a quarter at 3 of 36 sites of Pd and 12 of 55 of Pt.", "At Pd1, Pd2, Pd3 and Sn, a coarser mesh of k-points may change the gradient by up to a quarter, or by 0.04 × 10²¹ V/m² where it is small."]}, "run_times": {"this_property": ["Our DFT code, r²SCAN single point with electric field gradients (11 atoms, 1,080 k-points): 15 s on 16 vCPUs (AMD EPYC).", "Our DFT code, r²SCAN single point with electric field gradients (11 atoms, 480 k-points): 23 s on 4 vCPUs (AMD EPYC).", "Together these used 5.5 vCPU-minutes."]}}